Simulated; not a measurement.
{"formula": "CsKLiH3", "space_group": "P2_1/m", "property": "relaxed structure and formation energy", "method": {"name": "r²SCAN", "program": "dft", "known_error": "On compounds other than oxides and halides in our tests, it missed measured formation enthalpies by 0.06 eV per atom and volumes by 1.6% on average. Its competing phases and elements may have used any of our builds. Put on one zero, their energies agreed within 0.13 meV per atom in nine of ten, but about one magnetic run in fifty ended in another state."}, "notes": ["A learned potential took the relaxation's first steps, and DFT finished it. No distortion of lower symmetry was looked for, except any that an order of spins or orbitals brings, so the crystal may be unstable against one.", "The hull is built from a list of measured and predicted phases of these elements, in the same method. Most of those were relaxed by a learned potential and then loosely by DFT, which in a few left the potential's cell as it was.", "The formation energy leaves out zero-point energy, which matters with so much hydrogen.", "A label such as H1 counts that element's sites, in the structure's order.", "The formation energy is relative to bcc Cs, bcc K, bcc Li and H₂ molecules.", "Our list of phases has no other structure of this formula, so none was compared.", "The gap in r²SCAN is typically 20 to 30% too narrow, by our tests."], "values": {"formation_energy_eV_per_atom": -0.289, "energy_above_hull_meV_per_atom": 55, "cohesive_energy_eV_per_atom": 1.98, "band_gap_eV": 3.29, "gap_is_direct": false, "least_direct_gap_eV": 3.39, "density_g_per_cm3": 2.14, "volume_Å3_per_atom": 23.59, "magnetic_order": "none", "dimensions_of_bonding": 3, "is_polar": false, "nearest_neighbours_Å": {"Li–H": 1.82, "K–H": 2.71, "Cs–H": 3.03}, "neighbours": {"Cs": "7 H at 3.03 to 3.44 Å", "K": "6 H at 2.71 to 2.88 Å [KH₆ octahedron, angles 68 to 110°]", "Li": "4 H (1 at 1.82, 1 at 1.87 and 2 at 2.12 Å) [LiH₄, with angles of 93, 107, 123 and 134°]", "H1": "3 Li (1 at 1.87 and 2 at 2.12 Å), 1 K at 2.88 Å and 2 Cs at 3.44 Å", "H2": "1 Li at 1.82 Å, 2 K at 2.84 Å and 3 Cs (1 at 3.22 and 2 at 3.23 Å)", "H3": "3 K (2 at 2.71 and 1 at 2.74 Å) and 2 Cs at 3.03 Å"}, "shortest_distances_of_other_pairs_Å": {"Li–Li": 2.77, "K–Li": 3.37, "Cs–Li": 3.61, "K–K": 3.9, "Cs–Cs": 3.91}, "lowest_mixture_of_other_formulas": [{"formula": "CsLiH2", "space_group": "C2/c", "share_of_atoms": 0.667, "formation_energy_eV_per_atom": -0.37, "structure_is_by_analogy": true}, {"formula": "KH", "space_group": "Fm-3m", "share_of_atoms": 0.333, "formation_energy_eV_per_atom": -0.292, "structure_is_from": "the Materials Project"}], "energy_above_that_mixture_meV_per_atom": 55}, "structure": {"cell": {"a": 8.467, "b": 3.915, "c": 8.763, "beta": 102.99}, "sites": [["Cs", "2e", 0.2143, 0.25, 0.1841], ["K", "2e", 0.1658, 0.25, 0.6482], ["Li", "2e", 0.6035, 0.25, 0.0768], ["H", "2e", 0.4704, 0.25, 0.8753], ["H", "2e", 0.8242, 0.25, 0.1145], ["H", "2e", 0.834, 0.25, 0.566]], "relaxed_in": "r²SCAN", "before_relaxation": {"source": "a calculated one from the Alexandria database", "space_group": "P2_1/m", "cell": {"a": 8.41, "b": 3.916, "c": 8.705, "beta": 102.97}, "sites": [["Cs", "2e", 0.2171, 0.25, 0.1867], ["K", "2e", 0.1656, 0.25, 0.6489], ["Li", "2e", 0.6037, 0.25, 0.0766], ["H", "2e", 0.4682, 0.25, 0.8746], ["H", "2e", 0.8262, 0.25, 0.1126], ["H", "2e", 0.8312, 0.25, 0.5646]]}}, "notes_on_the_results": {"notes": ["Through its 4 H, Li shares edges with 2 Li, and corners with 2 Li (Li–H–Li 134°). That count leaves out Cs and K.", "No moments survive from a start with parallel spins.", "The band gap is indirect, from Γ to the zone-boundary point k = (0.5, 0, 0). The least direct gap lies at Γ. Here k is in the reciprocal axes of the conventional cell."]}, "run_times": {"relaxation_and_ground_state": ["The learned potential PET-MAD, first guess at the structure, which DFT may not use (12 atoms): 13 s on 4 vCPUs (AMD EPYC).", "r²SCAN single point, 2 runs (12 atoms): 14 s (36 k-points, spin-polarised) and 17 s (150 k-points) on 4 vCPUs (Intel Xeon).", "r²SCAN relaxation (12 atoms, 36 k-points, 5 steps): 14 s on 4 vCPUs (Intel Xeon).", "r²SCAN single point with band energies (12 atoms, 36 k-points, bands at 93 k-points): 11 s on 16 vCPUs (Intel Xeon).", "r²SCAN single point with band energies, 2 runs (12 atoms, 36 k-points): 10 s (bands at 22 k-points) and 12 s (bands at 11 k-points) on 4 vCPUs (Intel Xeon).", "Together these used 8.3 vCPU-minutes."]}}